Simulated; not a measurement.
{"formula": "KCeVS4", "space_group": "P2_1/m", "property": "plasma frequency and Fermi velocity", "method": {"name": "r²SCAN+rVV10", "program": "The DFT code and BoltzTraP2 26.3.1", "known_error": "In our tests on 28 metals, its plasma frequencies missed the measured ones by 13% in the median and were mostly too high, most of all in the magnets Fe and FeSn, at 1.7 and 2.6 times the measured."}, "notes": ["BoltzTraP2 interpolated the bands from 445 irreducible k-points. The sums over the Fermi surface are at 300 K, without spin–orbit coupling. The plasma frequency is Drude's, unscreened. All electrons are taken to have one mean free path λ, which isn't calculated. Correlations that make electrons heavier are left out.", "These are the figures of the magnetic order that is given, and can change much with that order.", "Where Ce's 4f states lie at the Fermi level, their correlation can make the real velocity and plasma frequency far lower.", "The remaining notes are on the crystal's structure and ground state.", "r²SCAN leaves the 4f electron of trivalent Ce at the Fermi level, which can make an insulator a metal. A partly filled 4f shell has several states in r²SCAN, and a calculation can end in one that is up to 0.1 eV per atom above the lowest.", "Without a U, r²SCAN+rVV10 can turn an insulating sulfide or selenide with moments into a metal, as r²SCAN did GaV₄S₈ in our tests, though most such metals had no gap in HSE06 either.", "r²SCAN+rVV10 can give a metal moments that are too large, or that the real one lacks, and can choose the wrong order."], "caution": "The crystal's structure or ground state is in some doubt; see the notes after the results.", "structure": {"cell": {"a": 6.697, "b": 6.431, "c": 8.618, "beta": 107.99}, "sites": [["K", "2e", 0.2216, 0.25, 0.4334], ["Ce", "2e", 0.2629, 0.25, 0.946], ["V", "2e", 0.7129, 0.25, 0.81], ["S", "2e", 0.9078, 0.25, 0.0689], ["S", "2e", 0.9167, 0.25, 0.6546], ["S", "4f", 0.4897, 0.5084, 0.7754]], "relaxed_in": "r²SCAN+rVV10", "starting_structure": "a calculated one from the Alexandria database"}, "values": {"plasma_frequency_eV": 0.59, "rms_fermi_velocity_1e5_m_per_s": 1.0, "resistivity_times_mean_free_path_1e-16_ohm_m2": 154, "lowest_plasma_frequency_eV": 0.31, "highest_plasma_frequency_eV": 0.74, "resistivity_times_mean_free_path_along_best_axis_1e-16_ohm_m2": 98.7, "resistivity_times_mean_free_path_along_worst_axis_1e-16_ohm_m2": 438, "spin_polarisation_of_current_percent": 100}, "ground_state": {"method": "r²SCAN+rVV10", "program": "dft", "energy_above_hull_meV_per_atom": 78, "magnetic_order": "ferromagnetic", "kind_of_order_is_decided_in_this_method": false}, "notes_on_the_results": {"notes": ["The plasma frequency is 0.74 eV along b, 0.63 at 3° from a and 0.31 at 3° from the normal to the ab plane, with a root mean square of 0.59.", "The resistivity times λ is 98.7 × 10⁻¹⁶ Ω m² along b, 142 at 5° from a and 438 at 5° from the normal to the ab plane, with a harmonic mean of 154.", "The mean plasma frequency is 0.59 eV for the majority spin and 0.00 eV for the minority spin, which add in squares. In these sums the two spins have 0.33 and 0.00 states per eV and atom. With one relaxation time, the current's spin polarisation is 100%, in favour of the majority spin.", "The remaining notes are on the crystal's structure and ground state.", "The magnetic order is undecided, since the lowest states are too close to rank with confidence."]}, "run_times": {"this_property": ["r²SCAN+rVV10 single point with band energies, 5 runs (14 atoms, 240 k-points, spin-polarised): from 22 s (bands at 180 k-points) to 79 s (bands at 320 k-points) on 16 vCPUs, summing to 4.2 min.", "BoltzTraP2, band interpolation and Boltzmann transport, 3 runs (14 atoms, 7 bands): from 3 s (63 irreducible k-points) to 3 s (445 irreducible k-points) on 4 vCPUs (Intel Xeon), summing to 9 s.", "Together these used 68 vCPU-minutes."]}}